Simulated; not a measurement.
{"formula": "LaRh2Al3", "space_group": "Cmcm", "property": "relaxed structure and formation energy", "method": {"name": "r²SCAN", "program": "dft", "known_error": "On alloys and other crystals with few anions or none in our tests, it missed measured formation enthalpies by 0.05 eV per atom and volumes by 1.5% on average. Its competing phases and elements may have used any of our builds. Put on one zero, their energies agreed within 0.13 meV per atom in nine of ten, but about one magnetic run in fifty ended in another state."}, "notes": ["A learned potential took the relaxation's first steps, and DFT finished it. No distortion of lower symmetry was looked for, except any that an order of spins or orbitals brings, so the crystal may be unstable against one.", "The hull is built from a list of measured and predicted phases of these elements, in the same method. Most of those were relaxed by a learned potential and then loosely by DFT, which in a few left the potential's cell as it was.", "In our tests the cohesive energies of 22 transition metals missed by 0.4 eV per atom on average, and a compound carries its elements' errors in proportion.", "The states at the Fermi level are averaged over about 0.1 eV.", "A label such as Al1 counts that element's sites, in the structure's order.", "The formation energy is relative to double hcp La, fcc Rh and fcc Al.", "Our list of phases has no other structure of this formula, so none was compared."], "values": {"formation_energy_eV_per_atom": -0.919, "energy_above_hull_meV_per_atom": 28, "cohesive_energy_eV_per_atom": 5.18, "band_gap_eV": 0.0, "states_at_fermi_level_per_eV_per_atom": 0.45, "unenhanced_sommerfeld_coefficient_mJ_per_K2_per_mol_of_atoms": 1.07, "density_g_per_cm3": 6.39, "volume_Å3_per_atom": 18.42, "magnetic_order": "none", "dimensions_of_bonding": 3, "is_polar": false, "nearest_neighbours_Å": {"Rh–Al": 2.46, "La–Al": 3.17}, "neighbours": {"La": "11 Al at 3.17 to 3.62 Å, 4 Rh at 3.52 Å and 2 La at 3.65 Å", "Rh": "6 Al (2 at 2.46, 2 at 2.52 and 2 at 2.59 Å), 2 Rh at 2.79 Å and 2 La at 3.52 Å", "Al1": "4 Rh at 2.52 Å, 4 Al (2 at 2.62 and 2 at 2.93 Å) and 3 La (1 at 3.17 and 2 at 3.62 Å)", "Al2": "4 Rh (2 at 2.46 and 2 at 2.59 Å), 3 Al (1 at 2.62 and 2 at 3.06 Å) and 4 La (1 at 3.27, 2 at 3.45 and 1 at 3.50 Å)"}, "lowest_mixture_of_other_formulas": [{"formula": "LaRhAl2", "space_group": "Cmcm", "share_of_atoms": 0.667, "formation_energy_eV_per_atom": -0.837, "structure_is_by_analogy": true}, {"formula": "RhAl", "space_group": "Pm-3m", "share_of_atoms": 0.333, "formation_energy_eV_per_atom": -1.167, "structure_is_from": "the Materials Project"}], "energy_above_that_mixture_meV_per_atom": 28}, "structure": {"cell": {"a": 10.12, "b": 7.82, "c": 5.587}, "sites": [["La", "4c", 0, 0.1503, 0.25], ["Rh", "8e", 0.2977, 0, 0], ["Al", "4c", 0, 0.5559, 0.25], ["Al", "8g", 0.1926, 0.7791, 0.25]], "relaxed_in": "r²SCAN", "before_relaxation": {"source": "a calculated one from the Alexandria database", "space_group": "Cmcm", "cell": {"a": 10.043, "b": 7.902, "c": 5.632}, "sites": [["La", "4c", 0, 0.1482, 0.25], ["Rh", "8e", 0.2944, 0, 0], ["Al", "4c", 0, 0.5491, 0.25], ["Al", "8g", 0.1884, 0.7793, 0.25]]}}, "notes_on_the_results": {"notes": ["The relaxed crystal is itself among the listed phases, one from Alexandria.", "No lower state came from starting with parallel or opposed spins."]}, "run_times": {"relaxation_and_ground_state": ["The learned potential PET-MAD, first guess at the structure, which DFT may not use (12 atoms): 18 s on 4 vCPUs (AMD EPYC).", "r²SCAN single point, 8 runs (12 atoms): from 7 s (160 k-points, light settings) to 27 s (160 k-points, spin-polarised, light settings) on 4 vCPUs (AMD EPYC), summing to 2.2 min.", "r²SCAN single point, 5 runs: from 9 s (12 atoms, 420 k-points) to 22 s (24 atoms, 96 k-points, spin-polarised, light settings) on 16 vCPUs (AMD EPYC), summing to 90 s.", "r²SCAN relaxation (12 atoms, 180 k-points, 6 steps): 10 s on 16 vCPUs (AMD EPYC).", "r²SCAN single point with band energies (12 atoms, 200 k-points, bands at 197 k-points): 12 s on 16 vCPUs (AMD EPYC).", "Together these used 40 vCPU-minutes."]}}